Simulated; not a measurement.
{"formula": "Ca8AsP3I4", "space_group": "R-3m", "property": "point defect", "of": {"defect": "C on As's site"}, "method": {"name": "DD-RSH-CAM supercell at one k-point, with the atoms held where r²SCAN+rVV10 left them after a search in PBEsol, and corrected for its size", "program": "VASP 6.6.1, with our DFT code for the band gap and the permittivities, and pydefect 0.10.1 for the correction", "known_error": "Four deep acceptors' levels were 0.4 to 1.2 eV deeper than measured."}, "notes": ["Charges from +1 to −1 were calculated, in a supercell of 64 atoms whose images lie 12.4 Å apart. There, at one mean-value k-point, away from Γ, VASP relaxed ten defect structures with PBEsol, and then, with r²SCAN+rVV10, the best at each charge that the defect held. A relaxation stops, often at its first step in the second functional, once it is predicted to gain under 4 meV more in the first or 8 meV in the second, and that gain is counted. One that runs out of steps may have up to 50 meV left. The size correction (after Kumagai and Oba) uses a static permittivity of 9.9 to 11.7 by axis.", "Each charge's spin was chosen at a k-point that splits degenerate levels, and in PBEsol unless another came close there, so a higher one may be the true one. Only the nearest neighbours are listed, so longer bonds may be left out.", "The remaining notes are on the crystal's structure and ground state.", "The gap in r²SCAN+rVV10 is typically 20 to 30% too narrow, by our tests."], "structure": {"cell": {"a": 8.6, "c": 22.118}, "sites": [["Ca", "6c", 0, 0, 0.2697], ["Ca", "18h", 0.1648, 0.8352, 0.6026], ["As", "3a", 0, 0, 0], ["P", "9e", 0.5, 0, 0], ["I", "3b", 0, 0, 0.5], ["I", "9d", 0.5, 0, 0.5]], "relaxed_in": "r²SCAN+rVV10", "starting_structure": "a calculated one from the Alexandria database"}, "values": {"host_band_gap_eV": 2.75, "stable_charges": [1, 0, -1], "transition_levels": [{"charges": "+1/0", "above_valence_band_eV": 0.78, "below_conduction_band_eV": 1.97}, {"charges": "0/-1", "above_valence_band_eV": 1.48, "below_conduction_band_eV": 1.27}]}, "ground_state": {"method": "r²SCAN+rVV10", "program": "our DFT code", "energy_above_hull_meV_per_atom": 1, "magnetic_order": "none"}, "notes_on_the_results": {"notes": ["VASP then ran DD-RSH-CAM on three of the defect's structures and on the perfect cell, with the atoms held. Those are the states that were stable in r²SCAN or might become so, and the hybrid hasn't tested any other charge. The valence-band top is the perfect cell's highest level, moved by r²SCAN's step from its k-point to the true top, and the gap of 2.7 eV is DD-RSH-CAM's by our DFT code. These values leave out spin–orbit coupling, which narrows the ground state's gap by 0.06 eV. DD-RSH-CAM's share of exact exchange falls from 100% at short range to 18% at long range, which is the inverse of the crystal's electronic permittivity, and is half way between at 0.4 Å.", "As the Fermi level rises through the gap, the defect's charge goes from +1 to 0, then −1. (+1/0) lies 0.78 eV above the valence-band top and 1.97 eV below the conduction-band bottom. (0/−1) lies 1.48 eV above the valence-band top and 1.27 eV below the conduction-band bottom.", "Counting from the valence-band top, the study from r²SCAN+rVV10's energies, in HSE06's gap of 2.3 eV, has (+1/0) at 0.37 eV; (0/−1) at 1.12 eV. That puts (+1/0) 1.90 eV and (0/−1) 1.15 eV below HSE06's conduction-band bottom.", "At a charge of −1, it has 6 Ca at 2.58 Å, where As had 6 Ca at 2.88 Å. At a charge of 0, with one unpaired electron and 76% of the atoms' spin on one C, it has 6 Ca at 2.65 to 2.70 Å, where As had 6 Ca at 2.88 Å. At a charge of +1, with two unpaired electrons and 82% of the atoms' spin on one C, it has 6 Ca at 2.77 to 2.81 Å, where As had 6 Ca at 2.88 Å."]}, "run_times": {"this_property": ["Our DFT code, r²SCAN DFPT permittivity and Born charges with their ground state (16 atoms, 50 k-points, further k-points of its own for the field's response): 37 s on 16 vCPUs (Intel Xeon).", "Our DFT code, RPA@r²SCAN dielectric matrix at one q-point with its ground state (16 atoms, 1 k-point, 1,970 empty bands, 150 eV screening cutoff): 48 s on 16 vCPUs (Intel Xeon).", "Our DFT code, DD-RSH-CAM single point (16 atoms, 25 k-points): 58 s on 16 vCPUs (Intel Xeon).", "Our DFT code, r²SCAN single point, 2 runs (16 atoms): 11 s (25 k-points) and 24 s (108 k-points) on 4 vCPUs (Intel Xeon).", "Our DFT code, r²SCAN single point with band energies (16 atoms, 25 k-points, bands at 35 k-points): 10 s on 16 vCPUs (Intel Xeon).", "Our DFT code, r²SCAN single point with band energies, 2 runs (16 atoms): 10 s (25 k-points, bands at 3 k-points) and 22 s (50 k-points, bands at 4 k-points) on 4 vCPUs (Intel Xeon).", "Our DFT code, HSE06 single point (16 atoms, 25 k-points): 54 s on 16 vCPUs (Intel Xeon).", "Our DFT code, r²SCAN DFPT Γ-point phonons, permittivity and Born charges with their ground state (16 atoms, 50 k-points, further k-points of its own for the field's response): 1.8 min on 16 vCPUs (Intel Xeon).", "pydefect, finite-size charge corrections, 11 runs: 2 s each on 4 vCPUs, summing to 22 s.", "Its runs, timed or not, include those on the perfect crystal, and the semilocal search for the defect's structures."]}}